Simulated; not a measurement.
{"formula": "CaPd2Zn2", "space_group": "I4/mmm", "property": "optical response and colour of a metal", "method": {"name": "r²SCAN", "program": "dft", "known_error": "In our tests on 21 metals, its reflectance near 633 nm missed the measured one by 4 percentage points in the median, but by 19 to 28 in copper, TiN and AuAl₂, and in an earlier test by 38 in VN."}, "notes": ["The spectrum is that of independent particles, without local fields or spin–orbit coupling. The free electrons' damping isn't calculated, but taken as 0.1 eV. The transitions between bands are smeared by 0.1 eV, and their lifetimes, which would smooth peaks and dips, are left out.", "A reflectance is a flat surface's at normal incidence, and the colour is that of its mirror reflection in daylight. They and ε are means over polarisations. The film is free-standing and has that mean ε, and the sunlight is AM1.5G. The sphere is far smaller than the wavelength, and a value for a range is a mean over photon energy.", "The lowest plasmon is taken as the first energy at which ε₁ rises through zero with an ε₂ under 2, or under 5 if that zero is sharp. The strongest peak of energy loss can lie far higher. Over 8 eV ε₁ often grazes zero, so the plasmon can be many eV wide, and another zero could have counted. Its energy hasn't been tested against measurement."], "structure": {"cell": {"a": 4.219, "c": 10.285}, "sites": [["Ca", "2a", 0, 0, 0], ["Pd", "4d", 0, 0.5, 0.25], ["Zn", "4e", 0, 0, 0.3808]], "relaxed_in": "r²SCAN", "starting_structure": "a calculated one from the Alexandria database"}, "values": {"unscreened_plasma_energy_of_free_electrons_eV": 4.83, "least_unscreened_plasma_energy_over_polarisations_eV": 4.53, "polarisation_of_plasmon_and_onset": "along c", "lowest_plasmon_eV": 9.68, "interband_onset_eV": null, "reflectance_percent": {"450 nm": 53, "550 nm": 67, "633 nm": 70, "650 nm": 71}, "permittivity_at_633_nm": {"ε1": -9.9, "ε2": 11}, "interband_ε2": {"0.5 eV": 66, "0.75 eV": 57, "1 eV": 41, "1.25 eV": 32, "1.5 eV": 23, "2 eV": 11, "3 eV": 7.3, "5 eV": 4.3}, "plasmonic_quality_−ε1/ε2_at_633_nm": 0.87, "colour_CIELAB": {"L*": 85, "a*": -2, "b*": 11, "C*": 11}, "sunlight_absorbed_by_an_opaque_piece_percent": 30, "daylight_through_a_10_nm_film_percent": 35, "width_of_hyperbolic_range_eV": 0.0, "absorption_of_a_small_sphere_in_water_um2_per_um3": {"400 to 700 nm": 27, "700 to 1350 nm": 3.4}, "mean_interband_ε2_from_800_to_2500_nm": 42}, "ground_state": {"method": "r²SCAN", "program": "dft", "energy_above_hull_meV_per_atom": 62, "magnetic_order": "none"}, "notes_on_the_results": {"notes": ["The free electrons' plasma energy is 4.83 eV (4.5 across c and 5.4 along c). The plasmon is given for light polarised along c, where the crystal conducts best. That polarisation's ε₁ first rises through zero at 2.94 eV, but with an ε₂ of 4.4 that is too damped to count as a plasmon. With such a loss a zero counts only if its width is under a fifth of its energy, and this one's width is 2.20 eV. The lowest zero that is sharp, or has little loss, is the plasmon at 9.68 eV.", "For light polarised along c, the ε₂ of the transitions between bands is already over 1 at 0.3 eV, the lowest energy that is looked at, so no onset is given. A clear window, in which it stays under 1 just above the plasmon, is looked for only where the plasmon lies under 5 eV.", "At 633 nm, by axis, ε is −8.3 + 15i across c and −13 + 4.6i along c. Depending on the polarisation, it reflects 62% across c and 85% along c, a contrast of 22 points by the unrounded values.", "Between 0.5 and 5 eV, a small sphere of it in water absorbs with its most prominent peak at 2.55 eV, where its cross-section for each volume is 49 μm² per μm³ and ε is −3.6 + 2.5i for the polarisation that absorbs most. By 5 eV that cross-section has risen further, to 86. The sphere's plasmon needs ε₁ near −3.5 and a small ε₂.", "From 3.37 eV to 4.82 eV, ε₁ is negative for one polarisation and positive for another, and that is the widest of several such stretches. But to count as hyperbolic it has to be larger in size than ε₂ in both, and no such range is 0.05 eV wide. Within that stretch it comes nearest at 3.68 eV, where ε is −4.1 + 4.6i across c and 0.98 + 5.7i along c."]}, "run_times": {"this_property": ["r²SCAN single point with independent-particle optics (5 atoms, 600 k-points, 79 bands, k·p interpolation between the k-points): 45 s on 4 vCPUs (Intel Xeon)."]}}